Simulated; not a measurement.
{"formula": "C12H14ClN4O7Re", "space_group": "P-1", "property": "orbital make-up of the electronic states", "method": {"name": "r²SCAN+rVV10, with Löwdin's projections of the states", "program": "our DFT code", "known_error": "In our tests on 61 crystals, our DFT code and VASP agreed within 0.05 eV on a centre and 1 point on a share nine times in ten, but another choice of orbitals often changes a share by 10 to 60% of itself, and typically moves a centre by 0.1 eV, or by 0.3 for an early metal's d and 0.7 for a metal's p."}, "notes": ["Our DFT code projects the states on free atoms' orbitals, made orthogonal by Löwdin's method, and our own script averages over energy, so counts and shares are approximate.", "A shell's centre is the mean energy of the middle 80% of its filled states, over all its element's atoms, and its marks are the means around their 10% and 90% points. Its count includes its share of the bonds, so a formally empty shell has one too.", "What a shell has below the lowest energy that is counted, as in the 2s bands of N, O and F, is left out, so its count can be short.", "Energies are from the valence-band top, and states are counted down to −12 eV. A shell may have gaps between its marks, so its centre is a mean and needn't be a level. Weight in a distant band can pull a mark far out, and the centre too.", "The shares of the highest filled and the lowest empty state are means over any states that are degenerate with them. Those within 0.3 eV can differ, since a flatter band nearby can outweigh that state.", "The rest of the states lies in shells that aren't named, such as most elements' outer s, or in no orbital, as between the atoms. Most metals' empty p shells aren't projected on, so their neighbours' counts and shares take in part of that weight.", "These states are calculated without spin–orbit coupling, which would split Re 5d.", "The remaining notes are on the crystal's structure and ground state.", "In a crystal of molecules, the gap in r²SCAN+rVV10 was typically 35 to 45% narrower than by G₀W₀ in our tests.", "With spin–orbit coupling a gap in r²SCAN+rVV10 is usually too narrow, so it needn't be nearer the real one than the gap without."], "caution": "The crystal's structure or ground state is in some doubt; see the notes after the results.", "structure": {"cell": {"a": 8.068, "b": 9.149, "c": 11.505, "alpha": 84.06, "beta": 88.33, "gamma": 76.82}, "sites": [["Re", "2i", 0.237, 0.3445, 0.346], ["C", "2i", 0.0693, 0.2538, 0.4285], ["C", "2i", 0.0718, 0.5302, 0.3182], ["C", "2i", 0.1147, 0.9681, 0.7718], ["C", "2i", 0.19, 0.216, 0.9647], ["C", "2i", 0.1938, 0.2524, 0.0828], ["C", "2i", 0.2549, 0.628, 0.7973], ["C", "2i", 0.2879, 0.955, 0.722], ["C", "2i", 0.2947, 0.4091, 0.489], ["C", "2i", 0.3349, 0.9223, 0.4036], ["C", "2i", 0.3653, 0.0691, 0.6809], ["C", "2i", 0.4094, 0.6733, 0.7484], ["C", "2i", 0.4695, -0.0018, 0.3562], ["O", "2i", 0.0268, 0.3573, 0.7025], ["O", "2i", 0.0304, 0.7998, 0.5191], ["O", "2i", 0.2291, 0.9194, 0.1241], ["O", "2i", 0.2394, 0.6717, 0.077], ["O", "2i", 0.3301, 0.4535, 0.5733], ["O", "2i", 0.4202, 0.8162, 0.9782], ["O", "2i", 0.4685, 0.7226, 0.1774], ["N", "2i", 0.1949, 0.2828, 0.1773], ["N", "2i", 0.4053, 0.8225, 0.7088], ["N", "2i", 0.4461, 0.1477, 0.3403], ["N", "2i", 0.4467, 0.4189, 0.2625], ["H", "2i", 0.039, 0.9072, 0.7266], ["H", "2i", 0.0584, 0.2253, 0.9389], ["H", "2i", 0.0497, 0.0865, 0.7635], ["H", "2i", 0.1176, 0.9263, 0.8643], ["H", "2i", 0.1489, 0.665, 0.7368], ["H", "2i", 0.2475, 0.293, 0.9069], ["H", "2i", 0.2185, 0.6748, 0.8801], ["H", "2i", 0.265, 0.1015, 0.9593], ["H", "2i", 0.2435, 0.9235, 0.3351], ["H", "2i", 0.2665, 0.9777, 0.4759], ["H", "2i", 0.2835, 0.5056, 0.8122], ["H", "2i", 0.3101, 0.1879, 0.6792], ["H", "2i", 0.39, 0.8047, 0.4332], ["H", "2i", 0.4479, 0.5285, 0.2352], ["Cl", "2i", 0.3387, 0.7831, 0.0886]], "relaxed_in": "r²SCAN+rVV10", "starting_structure": "a measured one from the Crystallography Open Database"}, "values": {"filled_shells": {"Re 5d": {"electrons_per_atom": 5.7, "centre_eV": -2.25, "lower_mark_eV": -7.6, "upper_mark_eV": -0.1}, "C 2p": {"electrons_per_atom": 2.6, "centre_eV": -5.12, "lower_mark_eV": -7.8, "upper_mark_eV": -2.1}, "O 2p": {"electrons_per_atom": 4.6, "centre_eV": -4.3, "lower_mark_eV": -8.2, "upper_mark_eV": -1.0}, "N 2p": {"electrons_per_atom": 3.5, "centre_eV": -5.08, "lower_mark_eV": -9.4, "upper_mark_eV": -1.7}, "H 1s": {"electrons_per_atom": 0.6, "centre_eV": -5.25, "lower_mark_eV": -8.5, "upper_mark_eV": -3.1}, "Cl 3p": {"electrons_per_atom": 1.4, "centre_eV": -7.91, "lower_mark_eV": -8.1, "upper_mark_eV": -6.2}}, "shares_within_0.3_eV_of_the_valence_band_top_percent": {"Re 5d": 47, "C 2p": 24, "O 2p": 18, "N 2p": 9, "H 1s": 2, "the rest": 1}, "shares_within_0.3_eV_of_the_conduction_band_bottom_percent": {"C 2p": 60, "N 2p": 24, "H 1s": 6, "O 2p": 4, "Re 5d": 1, "the rest": 5}, "shares_of_the_highest_filled_state_percent": {"Re 5d": 48, "C 2p": 21, "O 2p": 17, "N 2p": 11, "H 1s": 1, "the rest": 1}, "shares_of_the_lowest_empty_state_percent": {"C 2p": 58, "N 2p": 26, "H 1s": 6, "O 2p": 4, "Re 5d": 1, "the rest": 4}}, "ground_state": {"method": "r²SCAN+rVV10", "program": "our DFT code", "energy_above_hull_meV_per_atom": 423, "magnetic_order": "none"}, "notes_on_the_results": {"notes": ["The remaining notes are on the crystal's structure and ground state.", "Its volume ends 8% smaller than in the measured structure from which it began. The calculation leaves out thermal and zero-point expansion.", "The ground state's band edges weren't searched for again with spin–orbit coupling, so its gap with that may be too wide."]}, "run_times": {"this_property": ["Our DFT code, r²SCAN+rVV10 single point with density of states (78 atoms, 36 k-points, 245-point k-mesh for the density of states): 6.4 min on 16 vCPUs (Intel Xeon)."]}}